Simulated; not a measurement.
{"formula": "Cr3B4", "space_group": "Immm", "property": "a structure, formation energy and energy above competing phases from up to four learned potentials", "method": {"name": "a look by learned potentials, starting from the crystal as relaxed in r²SCAN", "program": "UPET 0.3.1; MACE 0.3.16; ASE 3.30", "run_in": "the learned potential PET-OMATPES", "as_run": ["Learned potentials relaxed the crystal again, with its symmetry kept, so the structure and all values here come from their relaxations and not from DFT's. They give no moments and no gap. This is PET-OMATPES's structure."], "in_general": "Up to four learned potentials, and not DFT, relax the crystal, its elements and its likeliest competing phases: PET-MAD 1.6 and PET-OMATPES, which learned r²SCAN, and PET-OMat and MACE-MPA-0, which learned PBE. The first that suits it gives the values. None has dispersion or tells magnetic orders apart. For nine in ten dense, nonmagnetic crystals, volume was within 1% of r²SCAN's, and energy above competing phases within 25 meV per atom. ASE relaxes each structure, and our own scripts compare their energies. A gas is taken as a solid, with a fixed correction to r²SCAN's gas in the potentials that learned that functional.", "caveats": ["In our tests against r²SCAN, PET-OMATPES's formation energies were typically 0.2 eV too low for each Cr (with a scatter of 0.15)."]}, "notes": ["potential | learned from | space group | volume (Å³ per atom) | formation energy (eV per atom) | height above the lowest mixture (meV per atom)", "In our tests against r²SCAN, PET-OMATPES's formation energies were typically 0.2 eV too low for each Cr (with a scatter of 0.15).", "Fixed settings of the potentials' relaxations of a crystal and its competing phases, unless a run says otherwise: BFGS moves the atoms and the cell together, in steps of up to 0.15 Å, until the forces are under 0.003 eV/Å or ten energies in a row lie within 0.04 meV per atom. It stops after 300 steps, or fewer in a cell of over 20 atoms, and has then settled only if its energy moved by under 2 meV per atom in the last fifth of those steps."], "caution": "Some of these results are doubtful; see the notes after them.", "values": {"volume_in_a_learned_potential_at_its_own_relaxed_structure_in_Å³_per_atom": 7.87, "formation_energy_in_a_learned_potential_at_its_own_relaxed_structures_in_eV_per_atom": -0.483, "energy_above_competing_phases_in_a_learned_potential_at_its_own_relaxed_structures_in_meV_per_atom": 3}, "structure": {"cell": {"a": 2.913, "b": 3.066, "c": 12.849}, "sites": [["Cr", "2a", 0, 0, 0], ["Cr", "4j", 0.5, 0, 0.1853], ["B", "4i", 0, 0, 0.4337], ["B", "4j", 0.5, 0, 0.3592]], "relaxed_in": "r²SCAN", "starting_structure": "a measured one from the Crystallography Open Database"}, "notes_on_the_results": {"notes": ["Learned potentials relaxed the crystal again, with its symmetry kept, so the structure and all values here come from their relaxations and not from DFT's. They give no moments and no gap. This is PET-OMATPES's structure.", "Relaxed Cr₃B₄: space group Immm, 7 atoms in the primitive cell, 7.87 Å³ per atom, 6.01 g/cm³", "{\"group\": \"Immm\", \"cell\": {\"a\": 2.923, \"b\": 2.906, \"c\": 12.969}, \"sites\": [[\"Cr\", \"2a\", 0, 0, 0], [\"Cr\", \"4j\", 0.5, 0, 0.1856], [\"B\", \"4i\", 0, 0, 0.4335], [\"B\", \"4j\", 0.5, 0, 0.3594]]}", "Neighbours: Cr1 has 12 B (8 at 2.23 and 4 at 2.33 Å) and 8 Cr (4 at 2.82, 2 at 2.91 and 2 at 2.92 Å). Cr2 has 7 B (2 at 2.12, 4 at 2.14 and 1 at 2.25 Å) and 10 Cr at 2.65 to 2.92 Å. B1 has 3 B (1 at 1.72 and 2 at 1.75 Å) and 6 Cr (2 at 2.12 and 4 at 2.23 Å). B2 has 2 B at 1.75 Å (113° apart) and 7 Cr (4 at 2.14, 1 at 2.25 and 2 at 2.33 Å).", "PET-OMATPES | r²SCAN | Immm | 7.87 | −0.483 | 3", "PET-OMat | PBE | Immm | 8.00 | −0.464 | 15", "MACE-MPA-0 | PBE | Immm | 7.92 | −0.474 | 24", "Each potential's energies are on its own scale. It relaxed the elements too, and the listed phases that were likeliest to compete: 9 compounds of other formulas. In PET-OMATPES the energy above these competing phases is 3 meV per atom, which is the height above the mixture.", "PET-MAD is left out, since it learned from calculations without spin. Given the above, the following numbers count as no result, and can be far off. PET-MAD gave a volume of 7.78 Å³ per atom, a formation energy of −0.494 eV per atom and a height of 11 meV per atom above the lowest mixture.", "In PET-OMATPES, the lowest mixture is 57% CrB (from the Materials Project, space group Cmcm) and 43% CrB₂ (structure by analogy, space group R-3m), by atoms. In PET-OMat, it is 57% CrB (from the Materials Project, space group I4_1/amd) and 43% CrB₂ (structure by analogy, space group R-3m), by atoms. In MACE-MPA-0 and PET-MAD, it is 76% CrB (from the Materials Project, space group Cmcm) and 24% CrB₄ (from the Materials Project, space group Pnnm), by atoms.", "Relaxing the crystal took 9 steps in PET-OMATPES (from PET-OMat's result), 10 steps in PET-OMat and 10 steps in MACE-MPA-0."]}, "run_times": {"this_calculation": ["The learned potentials MACE-MPA-0, PET-MAD, PET-OMat and PET-OMATPES, relaxation in each, 14 runs: from 17 s (3 atoms) to 28 s (12 atoms) on 4 vCPUs, summing to 5.5 min."]}}